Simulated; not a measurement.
{"material": "amorphous SiO₂/largely crystalline HfO₂ with an oxide layer of 75% Ca and 25% Sc", "family": "dipole layers between amorphous silica and largely crystalline hafnia", "design": {"dopant": "Ca", "codopant": "Sc", "share": 25}, "added_cations_1e14_per_cm2": {"Ca": 5.44, "Sc": 1.81}, "method": "Learned potentials made this structure. NEP89 quenched the two films, and PET-MAD relaxed them, and then, with every mass set to 25 u, melted the middle of the stack at 5000 K, held it at 3200 K for 4.5 ps, cooled it to 1400 K in 9 ps and then to 100 K, and relaxed it. r²SCAN at 500 eV (PAW, Γ point, dipole correction) then relaxed it for up to 12 steps, towards 0.12 eV/Å. Atoms tagged 0 stayed where the potentials put them, and those tagged 2 moved as one body. The undoped stacks' and crystalline oxides' values were calculated beforehand in the DFT code, with the same PAW files. A threshold shift is the vacuum step of a blank, which is the same stack with a layer of HfO₂, less this stack's.", "check_against_measurements": "This method missed its check: for six elements, differences between mean shifts were 0.32 V off, where 0.25 was allowed and predicting no change gives 0.44. That supports a large change's direction, and not its size. The other quantities are unchecked. No measured shift was compared for Ca. Measured with Sc alone, in other stacks: −0.05 V for a whole film of its oxide, with fixed charge taken out (Adachi et al., ECS Transactions 11(4), 157, 2007).", "limits": "There is no silicon channel, gate metal or fixed charge, and the layer was put at the interface by hand. The potentials have no explicit long-range electrostatics. PET-MAD's energies favour large dipoles more than r²SCAN's do, so it probably exaggerates differences between layers. The slab's free faces can set its gap. The melt's height is fixed by an assumed volume for each oxide, which the added thickness mostly repeats.", "note": "This is one small glass. Its step scatters from glass to glass by 0.6 to 1.2 V, depending on the layer, so only the mean of many is a prediction. A state's shares are as the DFT code divides it among the atoms, and another division would give other shares.", "zero_of_the_shifts": "The blank only adds HfO₂ to HfO₂, which should shift nothing, yet its vacuum step lies 0.26 ± 0.05 V from that of the stack with no layer, for an unknown cause. So the zero of these shifts is unsure by about that much, and those from the blank were mostly more negative than the measured ones.", "threshold_shift_of_all_cells_V": {"mean": -0.64, "standard_error": 0.078, "cells": 128, "mean_from_the_stack_with_no_layer": -0.376}, "r2SCAN": {"vacuum_step_hafnia_less_silica_eV": -2.301, "slab_gap_eV": 3.277, "highest_filled_state_shares": {"Si": 0.03, "O": 0.94, "Hf": 0.01, "Ca": 0.02, "Sc": 0.01}, "lowest_empty_state_shares": {"Si": 0.01, "O": 0.41, "Hf": 0.58, "Ca": 0.0, "Sc": 0.01}, "threshold_shift_V": 0.219, "largest_force_left_eV_per_angstrom": 0.112, "dopants": {"Ca": {"effective_coordination_number": 4.85, "oxygen_bond_angstrom": 2.353, "share_of_its_oxygens_on_Si": 0.65, "share_of_its_oxygens_on_Hf": 0.48}, "Sc": {"effective_coordination_number": 4.32, "oxygen_bond_angstrom": 2.057, "share_of_its_oxygens_on_Si": 0.5, "share_of_its_oxygens_on_Hf": 0.5}}, "Si_O_Si_bridges": 38, "oxygens_on_one_Si": 20, "O_O_bonds": 0}, "structure_from_the_learned_potentials": {"cell_angstrom": [10.5, 10.5, 29.0], "elements": "Si Si Si O O Si O Si O O O O O Si O Si O Si O O O Si O O Si O O O O O Si Si Si O Si Si O Si O O O O Si O Si O O O O O Si Si O O O Si Si O O O Si O O Si O O O O O O O O Hf O O O Hf O O O O O O O O O O O Hf Hf O O O O Hf O Hf Hf Hf Hf Hf O O O O Hf O Hf O Hf Hf O O O O Hf O O Hf O Hf Hf Hf O O Hf Hf O Hf Hf O O O O Hf O O O O O O O O O O O Ca O Ca O Ca O Ca O Sc O Sc Ca O O Ca", "tags": "10000010011110101010001000001111110011000001101000111111111011110110100012221221221222211111122111212121121212221121112221122111221221211122122111111111111111111", "positions_angstrom": [[4.209, 5.188, 11.84], [4.351, 6.326, 9.038], [2.448, 8.462, 8.189], [2.838, 4.144, 6.349], [7.627, 9.33, 5.491], [5.653, 1.527, 7.938], [5.145, 0.738, 9.235], [7.677, 0.293, 6.185], [6.146, 0.677, 6.619], [9.548, 2.141, 12.205], [8.95, 7.746, 12.808], [3.923, 6.267, 10.608], [5.791, 3.333, 17.615], [7.079, 5.138, 6.291], [6.073, 8.465, 12.217], [1.261, 4.443, 6.599], [1.452, 3.685, 10.74], [0.442, 7.311, 6.539], [3.711, 9.838, 11.138], [1.574, 8.473, 6.805], [0.241, 3.421, 5.797], [9.214, 2.897, 6.114], [9.195, 4.742, 12.703], [8.537, 1.519, 5.455], [8.112, 7.9, 6.121], [5.745, 7.101, 8.879], [7.882, 7.853, 7.742], [10.353, 6.924, 7.99], [9.419, 3.872, 10.212], [1.068, 7.934, 12.49], [0.192, 7.358, 9.522], [9.137, 0.72, 11.52], [10.132, 8.514, 12.013], [0.484, 5.947, 10.305], [7.291, 6.694, 8.731], [4.309, 4.074, 7.027], [4.488, 7.873, 15.282], [0.365, 7.181, 16.179], [3.362, 9.729, 8.537], [4.557, 2.524, 7.34], [8.149, 4.062, 5.73], [8.451, 0.153, 7.603], [8.473, 1.536, 8.472], [9.742, 8.266, 10.424], [3.74, 0.176, 9.825], [7.405, 5.312, 7.883], [1.523, 8.266, 9.49], [3.285, 7.091, 8.103], [7.002, 2.208, 8.541], [9.685, 7.836, 5.687], [6.605, 9.834, 12.922], [8.758, 3.489, 11.699], [7.799, 6.497, 10.232], [3.998, 3.649, 11.328], [7.193, 3.12, 11.846], [1.846, 3.661, 16.602], [2.81, 2.186, 14.191], [9.047, 1.047, 9.923], [4.243, 3.03, 14.129], [4.376, 4.826, 8.462], [2.662, 2.692, 11.168], [5.664, 5.456, 12.486], [5.474, 0.554, 13.012], [0.395, 4.402, 9.744], [0.984, 4.418, 8.218], [2.83, 1.552, 10.054], [2.775, 0.707, 14.83], [9.368, 2.627, 7.712], [10.23, 10.154, 12.091], [7.318, 6.586, 5.557], [1.026, 5.926, 5.961], [5.529, 4.662, 6.102], [1.578, 9.762, 19.462], [3.885, 6.417, 21.723], [6.372, 1.171, 23.482], [3.885, 9.917, 21.725], [6.566, 2.951, 19.459], [6.414, 6.418, 21.525], [1.167, 6.413, 21.546], [7.724, 4.649, 19.571], [6.371, 4.669, 23.479], [3.572, 1.164, 23.543], [8.021, 2.104, 18.433], [8.812, 8.165, 23.545], [1.126, 4.664, 23.502], [6.372, 8.174, 23.475], [9.141, 2.91, 21.731], [1.808, 7.913, 16.1], [9.264, 0.469, 18.209], [5.883, 9.881, 19.142], [7.681, 9.763, 18.373], [10.462, 4.788, 19.875], [4.951, 6.233, 17.797], [6.414, 9.924, 21.521], [2.424, 6.415, 23.126], [6.138, 1.561, 15.381], [1.347, 6.494, 19.491], [9.205, 5.109, 18.265], [10.259, 1.162, 22.025], [7.557, 2.425, 16.35], [7.665, 9.916, 23.11], [2.519, 4.702, 19.414], [1.168, 9.916, 21.545], [5.195, 4.595, 19.871], [2.808, 2.766, 17.635], [2.423, 2.913, 23.125], [9.761, 8.329, 15.975], [10.256, 4.662, 22.028], [7.901, 6.697, 18.106], [7.664, 6.415, 23.112], [2.423, 9.915, 23.126], [9.141, 9.913, 21.729], [0.191, 8.178, 19.964], [10.345, 1.312, 19.793], [6.416, 2.914, 21.523], [1.447, 2.751, 19.389], [7.606, 3.333, 14.485], [9.085, 1.079, 16.335], [7.664, 2.912, 23.112], [3.572, 8.165, 23.542], [5.003, 4.667, 22.006], [6.05, 2.402, 13.448], [6.383, 6.31, 19.324], [1.169, 2.909, 21.543], [3.887, 2.916, 21.727], [8.656, 5.074, 14.664], [4.072, 4.4, 18.092], [2.804, 5.021, 16.552], [5.002, 8.168, 22.004], [5.004, 1.167, 22.005], [7.216, 6.302, 14.644], [1.128, 8.166, 23.503], [8.81, 4.662, 23.543], [0.591, 10.169, 17.806], [10.257, 8.165, 22.028], [8.53, 4.29, 16.586], [5.451, 1.23, 19.825], [5.48, 8.073, 19.891], [1.128, 1.166, 23.503], [8.814, 1.161, 23.544], [0.508, 3.592, 17.561], [9.142, 6.414, 21.733], [3.571, 4.666, 23.541], [6.946, 9.536, 14.461], [2.594, 8.034, 18.973], [1.718, 3.086, 15.096], [0.896, 5.735, 12.821], [2.274, 2.174, 12.653], [4.842, 10.239, 15.28], [2.442, 1.062, 19.64], [4.828, 5.776, 14.668], [0.02, 5.936, 15.12], [0.734, 10.078, 15.507], [0.26, 6.436, 17.708], [7.263, 6.878, 12.106], [4.773, 9.531, 17.559], [3.702, 7.818, 17.028], [3.385, 8.15, 12.282], [3.155, 5.71, 12.963], [7.736, 0.12, 12.043], [7.542, 8.16, 16.033]]}, "structure_after_r2SCAN": {"cell_angstrom": [10.5, 10.5, 29.0], "elements": "Si Si Si O O Si O Si O O O O O Si O Si O Si O O O Si O O Si O O O O O Si Si Si O Si Si O Si O O O O Si O Si O O O O O Si Si O O O Si Si O O O Si O O Si O O O O O O O O Hf O O O Hf O O O O O O O O O O O Hf Hf O O O O Hf O Hf Hf Hf Hf Hf O O O O Hf O Hf O Hf Hf O O O O Hf O O Hf O Hf Hf Hf O O Hf Hf O Hf Hf O O O O Hf O O O O O O O O O O O Ca O Ca O Ca O Ca O Sc O Sc Ca O O Ca", "tags": "10000010011110101010001000001111110011000001101000111111111011110110100012221221221222211111122111212121121212221121112221122111221221211122122111111111111111111", "positions_angstrom": [[4.219, 5.265, 11.806], [4.351, 6.326, 9.038], [2.448, 8.462, 8.189], [2.838, 4.144, 6.349], [7.627, 9.33, 5.491], [5.653, 1.527, 7.938], [5.148, 0.726, 9.239], [7.677, 0.293, 6.185], [6.146, 0.677, 6.619], [9.497, 2.061, 12.214], [8.937, 7.508, 12.752], [3.894, 6.293, 10.583], [5.795, 3.822, 17.151], [7.079, 5.138, 6.291], [5.874, 8.695, 11.993], [1.261, 4.443, 6.599], [1.657, 3.91, 10.697], [0.442, 7.311, 6.539], [3.527, 9.966, 11.161], [1.574, 8.473, 6.805], [0.241, 3.421, 5.797], [9.214, 2.897, 6.114], [9.396, 4.67, 12.664], [8.537, 1.519, 5.455], [8.112, 7.9, 6.121], [5.745, 7.101, 8.879], [7.882, 7.853, 7.742], [10.353, 6.924, 7.99], [9.577, 3.806, 10.192], [1.035, 7.925, 12.486], [0.165, 7.407, 9.512], [9.117, 0.678, 11.436], [10.086, 8.438, 12.035], [0.446, 6.006, 10.304], [7.291, 6.694, 8.731], [4.309, 4.074, 7.027], [4.306, 8.278, 14.737], [0.332, 7.655, 15.776], [3.362, 9.729, 8.537], [4.557, 2.524, 7.34], [8.149, 4.062, 5.73], [8.451, 0.153, 7.603], [8.473, 1.536, 8.472], [9.72, 8.321, 10.431], [3.709, 0.214, 9.803], [7.405, 5.312, 7.883], [1.497, 8.299, 9.474], [3.285, 7.091, 8.103], [7.002, 2.208, 8.541], [9.685, 7.836, 5.687], [6.429, 10.13, 12.567], [8.882, 3.486, 11.651], [7.806, 6.536, 10.228], [4.141, 3.668, 11.357], [7.3, 3.248, 11.619], [1.785, 4.226, 16.199], [2.721, 2.532, 14.051], [9.205, 1.061, 9.859], [4.145, 3.321, 14.052], [4.376, 4.826, 8.462], [2.753, 2.774, 11.065], [5.709, 5.47, 12.383], [5.448, 0.97, 12.598], [0.472, 4.472, 9.735], [0.984, 4.418, 8.218], [2.867, 1.664, 9.928], [2.623, 1.116, 14.79], [9.368, 2.627, 7.712], [10.065, 10.086, 12.245], [7.318, 6.586, 5.557], [1.026, 5.926, 5.961], [5.529, 4.662, 6.102], [1.555, 10.284, 18.965], [3.948, 6.934, 21.267], [6.436, 1.688, 23.026], [3.948, 10.433, 21.269], [6.588, 3.464, 19.0], [6.478, 6.934, 21.069], [1.231, 6.93, 21.09], [7.724, 5.173, 19.134], [6.435, 5.185, 23.023], [3.636, 1.68, 23.087], [8.089, 2.693, 18.006], [8.875, 8.682, 23.089], [1.19, 5.18, 23.046], [6.436, 8.69, 23.019], [9.205, 3.427, 21.275], [1.736, 8.435, 15.693], [9.258, 1.024, 17.728], [5.883, 10.383, 18.663], [7.68, 10.312, 17.91], [10.493, 5.308, 19.455], [4.964, 6.705, 17.279], [6.477, 10.441, 21.065], [2.487, 6.931, 22.67], [6.244, 1.936, 14.929], [1.378, 7.016, 19.045], [9.225, 5.598, 17.845], [10.323, 1.679, 21.57], [7.515, 2.992, 15.904], [7.728, 10.432, 22.654], [2.551, 5.221, 18.997], [1.232, 10.432, 21.089], [5.21, 5.1, 19.408], [2.787, 3.311, 17.178], [2.487, 3.429, 22.669], [9.682, 8.74, 15.506], [10.32, 5.178, 21.572], [7.906, 7.214, 17.677], [7.728, 6.932, 22.656], [2.487, 10.431, 22.67], [9.205, 10.43, 21.273], [0.224, 8.696, 19.523], [10.389, 1.81, 19.343], [6.48, 3.43, 21.067], [1.465, 3.25, 18.955], [7.265, 4.068, 14.199], [9.075, 1.628, 15.874], [7.728, 3.428, 22.656], [3.635, 8.681, 23.086], [5.066, 5.183, 21.55], [5.937, 2.877, 13.084], [6.391, 6.82, 18.855], [1.232, 3.425, 21.087], [3.951, 3.432, 21.271], [8.624, 5.682, 14.27], [4.063, 4.897, 17.666], [2.757, 5.573, 16.157], [5.066, 8.685, 21.548], [5.068, 1.683, 21.55], [7.066, 6.815, 14.35], [1.191, 8.682, 23.047], [8.874, 5.178, 23.087], [0.539, 10.664, 17.328], [10.321, 8.681, 21.572], [8.569, 4.831, 16.149], [5.492, 1.737, 19.364], [5.514, 8.582, 19.432], [1.192, 1.683, 23.047], [8.878, 1.678, 23.088], [0.48, 4.125, 17.19], [9.205, 6.931, 21.277], [3.634, 5.183, 23.085], [6.806, 9.901, 14.107], [2.599, 8.559, 18.498], [1.603, 3.599, 14.713], [1.017, 5.68, 12.753], [2.262, 2.266, 12.513], [4.779, 10.74, 14.892], [2.472, 1.561, 19.148], [4.928, 6.068, 14.574], [0.055, 6.31, 14.858], [0.521, 10.572, 14.962], [0.234, 6.977, 17.333], [7.047, 7.122, 11.969], [4.838, 9.942, 17.069], [3.626, 8.286, 16.517], [3.329, 8.309, 12.454], [3.23, 5.822, 12.942], [7.652, 0.07, 11.609], [7.481, 8.668, 15.73]]}, "run_times": ["melt and quench of 2 cells with the learned potential PET-MAD, 64 runs (161 atoms): 2,062 to 7,058 s each on 4 vCPUs (AMD EPYC, Intel Xeon).", "r²SCAN relaxation, 128 runs (161 atoms): 92 to 856 s each on 16 vCPUs (AMD EPYC, Intel Xeon).", "HSE06 single point, 4 runs (161 atoms): 427 to 442 s each on 16 vCPUs (AMD EPYC)."]}